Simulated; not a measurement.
{"film": "amorphous In–Zn oxide (In:Zn = 1:3)", "defect": "one N in place of an O", "series": "N atoms in place of O in amorphous In–Zn oxide (In:Zn = 1:3), from site to site", "method": "Plane-wave PAW DFT in our DFT code, at the one k-point (¼, ¼, ¼) and at the film's own fixed lattice. r²SCAN found the structures, with the middle of a smooth cutoff at 330 eV in the searches and then at 540 eV. HSE06, DD-PBE0 and HISS are single points at those structures, at 510 eV. DD-PBE0 has 1/ε∞ = 0.252 of exact exchange, by the film's calculated ε∞, and HISS is a double range-separated hybrid. An even number of electrons was relaxed without spin, and then tested for a lower magnetic state in r²SCAN, but not in the hybrids. \"HSE06, relaxed\" is no single point, but has each structure converged again in HSE06. At each charge DFT relaxed starting structures about the site. Where a first round of those gave a form of the wanted sort, with an even number of electrons, a learned potential proposed more. The lowest form of that sort was taken, which needn't be the lowest in the cell. Where hops were searched, it then settled, step by step, into any lower minimum that it reaches with its charge kept, either over less than 0.2 eV or, if that minimum is no hop away, by a way no higher than its lowest hop. The film wasn't annealed about it. At −1 it's the ion N³⁻ at the chosen O's site, or within 2.5 Å of it. At 0 that N has one hole, and at +1 it's bonded to a neighbouring O, wherever the two then lie. A lone N with two holes, or one that is bonded to several O, wasn't searched. A single hole counts as trapped if two atoms have at least 0.45 of its spin in r²SCAN, by Hirshfeld's moments. r²SCAN tends to spread a hole, and to distort the film too little about it. It may find none where a hybrid would, and the hybrids' single points may bind one too weakly. That, or a missed form, would make the correlation energy U too low. A formation energy has the Fermi level at the same method's conduction edge, counts N from ½N₂ and O from ½O₂ at rest, and has Kumagai and Oba's correction for a charge's images. A level (q/q′) is the Fermi level at which those charges' lowest forms tie. Unless they say otherwise, levels are counted from the same method's conduction edge in the perfect cell, with its atoms at rest, so a positive one is in the band. The valence edge is that cell's highest filled level, and a level under it means that the holes would rather be in the band. Two charges' forms may lie at different places, and what is calculated from both then includes the energy of that move. The edges are from a 2×2×2 mesh through Γ. Electrons that spread over more than a quarter of the atoms are the band's, and give no value. Atoms' charges and spins, lengths and harmonic wavenumbers are r²SCAN's, the last with all but the defect's own atoms held. A free energy adds the ideal gases, those atoms' modes and an O₂'s spin states, less the chosen O's three modes for each O of the film that those atoms include or replace, and no other change in the film's vibrations or edges. To see whether the glass itself had relaxed, each of r²SCAN's forms was undone and relaxed, which can miss a gain. A form one hop away wasn't, and may include one. It's the end of a hop that was recorded, and others may end lower. In, Ga and Zn count as bonded to O, F or N within 2.65, 2.35 and 2.5 Å, and to Cl within 0.35 more. Two anions are bonded within 2.1 Å, or 2.3 with Cl. A metal's count of O leaves out an added O₂. Its bond to O is broken or made if it passes that length by 0.15 Å on both sides. Coordinates are in Å from the middle of the defect's anions, or from the O that has most of a lone hole, as are a form's distances to the chosen site and to other forms. The film's change leaves out any atom that is added or taken out, with its bonds.", "film's_making": "The film is modelled by 7 cubic, periodic and stoichiometric cells of 153 atoms, with no surface and no hydrogen of their own. A learned potential cooled each from a melt, at 30 K/ps from 1,900 to 700 K, at no pressure. Most compositions were cooled more slowly, but those like this one then tend to crystallise. 3 more of this film's cells were dropped for beginning to crystallise. r²SCAN relaxed the cells to zero pressure, though a cube keeps a shear stress of about 1 GPa, and aged them: it put a vacancy (neutral, and +2) or a proton at each O, or a hydride beside each metal atom, relaxed, undid that and relaxed again, and kept any form that was over 0.04 eV lower with no O–O or metal–metal bond. A wider search can still find lower ones. A sputtered or ALD film isn't made so, and its structure may differ.", "known_errors": "At 30 sites of ten such defects in three compositions, r²SCAN's search was repeated with up to twice the starts and other random shakes. Of their 55 forms, 51 kept their energy within 0.05 eV. The other four differed by 0.3 to 0.5 eV (20 to 35% of r²SCAN's mean gap), two each way, so a search can miss a lower form. In cells four times as large, relaxed again in r²SCAN at the lower cutoff and with no new search, 55 formation energies moved by 0.13 eV, and 39 levels by 0.12 (root mean squares; both about 9% of that gap). Those of charged added O, of two holes and of two trapped electrons moved by up to 0.5. At the same structures, 16 r²SCAN levels differed in VASP by 0.04 eV, and 47 formation energies by 0.08 (root mean squares; 3 and 6% of that gap). From each method's conduction edge, 27 two-electron levels of added O, and of N, F or Cl in an O's place, lay on average 0.60 eV higher in r²SCAN than in the RPA with G₀W₀'s edge, and 0.42 higher in HSE06 (20 and 14% of G₀W₀'s gap). DD-PBE0's and HISS's differed from the RPA's by 2 and 4% of it (root mean squares).", "lab_check": "No energy or level of this defect in an amorphous film was compared with a measurement, so those and their trends with composition are unchecked. In crystals, the enthalpies of making Zn₃N₂, GaN and InN from their metals' oxides and N₂, with O₂ given off, were compared with measured ones, at 298 K and with r²SCAN's harmonic modes. HSE06's were 8% too low (0.39 eV for each N; a root mean square), which misses our bar of 0.2 eV, DD-PBE0's 8%, r²SCAN's 6% and HISS's 3%. HSE06's changes between metals were off by 22% of the measured changes, within our bar of 50%. In crystalline ZnO, the (0/−1) level's depth under the conduction edge was compared with a measured optical threshold. HSE06's was 45% too shallow (0.95 eV), which misses our bar of 0.3 eV, r²SCAN's 72%, DD-PBE0's 30% and HISS's 27%, though a threshold can overstate a level's depth. There HSE06 puts most of the neutral form's hole on N, as is observed. The level's change between oxides is unchecked. HSE06's gap of amorphous InGaZnO₄ is 21% under measured ones, and DD-PBE0's and HISS's are 8 to 9% over.", "cell": {"atoms": "In18 Zn54 O81", "side_Å": 12.35, "film's_density_g/cm³": 6.03}, "site": "cell 1, site 129 (In3Zn), an O that was chosen at random, apart from its cell's others", "that_O_in_the_perfect_film": {"its_metals_(and_how_many_O_each_has)": "Zn at 2.02 Å (4 O), In at 2.11 Å (5 O), In at 2.11 Å (6 O), In at 2.45 Å (6 O)", "Bader_charge_e": -1.28, "electron's_potential_energy_over_the_mean_at_O_eV": 0.07, "atoms_within_3.5_Å_of_it_xyz": "O 0.00 0.00 0.00; Zn -1.01 0.02 1.75; In 0.05 -0.61 -2.02; In 2.05 0.01 0.50; In -1.47 1.87 -0.57; O -0.71 2.10 1.37; O -1.93 0.30 -1.98; O 2.17 -0.96 -1.58; O -1.22 -2.60 -0.10; Zn -2.59 -1.17 -0.61; O 2.33 2.02 -0.37; O -2.85 -0.40 1.19; Zn 1.21 2.68 1.12; O 2.11 -2.06 1.48; O -0.09 2.70 -1.91; O 2.00 1.27 2.37; O -0.04 -0.64 3.31"}, "cell's_gap_eV": {"r²SCAN": 0.95, "HSE06": 2.07, "DD-PBE0": 2.78, "HISS": 2.97, "HSE06, relaxed": 2.12}, "calculated_static_permittivity_in_the_correction": 13.3, "charges": [{"charge": "+1", "starting_structures": "33", "it_is": "N bonded to an O", "bonds": ["O–N at 1.545 Å"], "its_anions": [{"atom": "O", "its_metals_(and_how_many_O_each_has)": "Zn at 2.01 Å (4 O), Zn at 2.22 Å (5 O), In at 2.37 Å (6 O)", "Bader_charge_e": -0.92}, {"atom": "N", "its_metals_(and_how_many_O_each_has)": "Zn at 2.03 Å (3 O), In at 2.15 Å (4 O), In at 2.30 Å (5 O)", "Bader_charge_e": -0.88}], "from_the_chosen_site_Å": 1.57, "film's_change": {"furthest_move": "O by 0.69 Å", "move_over_0.5_Å": "1 O", "bonds_made": "1 In–O and 1 Zn–O"}, "atoms_within_3.5_Å_xyz": "O -0.22 -0.74 0.00; N 0.22 0.74 0.00; Zn -0.57 1.49 1.71; In 0.46 1.06 -2.12; Zn -2.25 0.64 -0.68; Zn -0.17 -1.87 -1.67; Zn -1.78 -1.40 1.44; In 1.43 -2.18 0.88; O -2.36 0.73 1.26; In 2.41 1.30 0.45; O -0.10 -1.82 2.42; O 2.67 -0.62 1.54; O 2.64 0.55 -1.69; O 1.68 -2.41 -1.26; O -0.42 -0.62 -3.11; O -1.55 1.98 -2.04; O 0.37 0.84 3.31", "its_own_atoms'_wavenumbers_cm⁻¹": [713, 603, 437, 404, 265, 241], "highest_filled_Kohn–Sham_level,_where_it's_over_the_valence_edge_and_lies_at_the_defect,_from_the_conduction_edge_eV": {"HSE06, relaxed": -1.87}, "formation_energy_eV": {"r²SCAN": 5.04, "HSE06": 5.21, "DD-PBE0": 5.54, "HISS": 5.99, "HSE06, relaxed": 5.23}, "of_which_the_images'_correction_in_r²SCAN_eV": 0.11, "to_add_for_a_free_energy_eV": {"against": "1 bar of N₂ and 0.2 bar of O₂"}}, {"charge": "0", "starting_structures": "8, of which 1 shared their charge with a band, or had no bond to hold it", "its_anions": [{"atom": "N", "its_metals_(and_how_many_O_each_has)": "Zn at 1.99 Å (3 O), In at 2.13 Å (5 O), In at 2.14 Å (4 O)", "Bader_charge_e": -1.13, "spin": 0.75}], "atoms_with_at_least_0.1_of_the_hole's_spin": [{"atom": "N", "its_metals_(and_how_many_O_each_has)": "Zn at 1.99 Å (3 O), In at 2.13 Å (5 O), In at 2.14 Å (4 O)", "Bader_charge_e": -1.13, "spin": 0.75, "is_the_defect's_own_atom": true}], "from_the_chosen_site_Å": 0.18, "film's_change": {"furthest_move": "In by 0.13 Å"}, "atoms_within_3.5_Å_xyz": "N 0.00 0.00 0.00; Zn -1.04 0.16 1.69; In 2.08 0.13 0.46; In 0.07 -0.39 -2.11; O -0.68 2.26 1.21; O -1.19 -2.41 -0.16; In -1.55 2.13 -0.70; Zn -2.56 -0.96 -0.69; O -1.94 0.52 -2.07; O 2.25 -0.80 -1.70; O -2.89 -0.25 1.14; O 2.32 2.15 -0.47; O 2.15 -1.95 1.45; Zn 1.24 2.83 1.03; O -0.05 -0.47 3.26; O 2.03 1.45 2.31; In 0.71 -3.28 0.73; O -0.09 2.87 -2.00", "formation_energy_eV": {"r²SCAN": 4.53, "HSE06": 4.58, "DD-PBE0": 4.59, "HISS": 4.71, "HSE06, relaxed": 4.58}}, {"charge": "−1", "starting_structures": "25", "it_is": "a nitride ion", "its_anions": [{"atom": "N", "its_metals_(and_how_many_O_each_has)": "Zn at 1.98 Å (3 O), In at 2.09 Å (5 O), In at 2.11 Å (4 O), In at 2.28 Å (5 O)", "Bader_charge_e": -1.49}], "from_the_chosen_site_Å": 0.77, "film's_change": {"furthest_move": "In by 0.54 Å", "move_over_0.5_Å": "1 In"}, "atoms_within_3.5_Å_xyz": "N 0.00 0.00 0.00; Zn -1.14 0.65 1.48; In 1.92 0.72 0.41; In -0.06 0.11 -2.11; In 0.31 -2.20 0.53; O -1.75 -2.10 -0.38; O 2.21 -0.21 -1.85; O 2.06 -1.44 1.46; Zn -2.77 -0.45 -0.79; O -0.82 2.74 1.08; O -2.06 1.08 -2.09; O -0.19 0.11 3.17; O -3.07 0.33 1.03; In -1.73 2.76 -0.80; O 0.92 -3.02 -1.46; O -0.92 -2.48 2.27", "its_own_atoms'_wavenumbers_cm⁻¹": [619, 576, 415], "highest_filled_Kohn–Sham_level,_where_it's_over_the_valence_edge_and_lies_at_the_defect,_from_the_conduction_edge_eV": {"HSE06": -1.58, "DD-PBE0": -2.28, "HISS": -2.37, "HSE06, relaxed": -1.64}, "formation_energy_eV": {"r²SCAN": 4.4, "HSE06": 4.18, "DD-PBE0": 3.89, "HISS": 4.07, "HSE06, relaxed": 4.15}, "of_which_the_images'_correction_in_r²SCAN_eV": 0.11, "to_add_for_a_free_energy_eV": {"against": "1 bar of N₂ and 0.2 bar of O₂", "100 °C": -0.05}}], "between_the_charges'_forms_in_r²SCAN_Å": {"+1 and 0": 1.4, "+1 and −1": 1.0, "0 and −1": 0.6}, "levels_from_the_conduction_edge_eV": {"(+1/−1)": {"r²SCAN": -0.32, "HSE06": -0.51, "DD-PBE0": -0.83, "HISS": -0.96, "HSE06, relaxed": -0.54}, "(+1/0)": {"r²SCAN": -0.51, "HSE06": -0.62, "DD-PBE0": -0.95, "HISS": -1.28, "HSE06, relaxed": -0.65}, "(0/−1)": {"r²SCAN": -0.13, "HSE06": -0.4, "DD-PBE0": -0.7, "HISS": -0.64, "HSE06, relaxed": -0.43}}, "those_levels_over_the_valence_edge_eV": {"(+1/−1)": {"r²SCAN": 0.63, "HSE06": 1.56, "DD-PBE0": 1.95, "HISS": 2.01, "HSE06, relaxed": 1.58}, "(+1/0)": {"r²SCAN": 0.44, "HSE06": 1.45, "DD-PBE0": 1.83, "HISS": 1.69, "HSE06, relaxed": 1.48}, "(0/−1)": {"r²SCAN": 0.82, "HSE06": 1.67, "DD-PBE0": 2.07, "HISS": 2.33, "HSE06, relaxed": 1.69}}, "correlation_energy_U,_the_second_electron's_level_less_the_first's_eV": {"r²SCAN": 0.38, "HSE06": 0.22, "DD-PBE0": 0.24, "HISS": 0.64, "HSE06, relaxed": 0.21}, "stablest_of_these_charges_at_the_conduction_edge,_before_any_hop": {"r²SCAN": "−1", "HSE06": "−1", "DD-PBE0": "−1", "HISS": "−1", "HSE06, relaxed": "−1"}, "those_methods_agree_on_it": true, "formation_energy_of_this_site's_bare_vacancy,_before_any_settling_elsewhere,_by_charge_eV": {"+2": {"r²SCAN": 2.19, "HSE06": 2.37, "DD-PBE0": 3.01, "HISS": 3.47, "HSE06, relaxed": 2.41}, "0": {"r²SCAN": 3.46, "HSE06": 3.29, "DD-PBE0": 3.34, "HISS": 3.92, "HSE06, relaxed": 3.28}}, "energy_of_filling_it_from_½N₂,_with_electrons_at_the_conduction_edge_eV": {"from charge 0 to −1": {"r²SCAN": 0.94, "HSE06": 0.89, "DD-PBE0": 0.55, "HISS": 0.15, "HSE06, relaxed": 0.87}, "from charge +2 to −1": {"r²SCAN": 2.21, "HSE06": 1.81, "DD-PBE0": 0.88, "HISS": 0.6, "HSE06, relaxed": 1.74}}, "note_on_the_runs": "A run of rough relaxations has up to four, with the time of all and the steps of the longest.", "run_times": ["rough r²SCAN relaxations of a search, in our DFT code, 27 runs (153 atoms): 75 to 1,429 s each on 4 vCPUs (AMD EPYC, Intel Xeon).", "relaxations with a learned potential, and not DFT, 2 runs (153 atoms): 5 to 7 s each on one shared H100.", "r²SCAN relaxation and single point, in our DFT code, 3 runs (153 atoms): 132 to 170 s each on 8 vCPUs (AMD EPYC).", "single points in HSE06, DD-PBE0, HISS, with the search for lower states, in our DFT code, 3 runs (153 atoms): 41 to 100 s each on one H100.", "HSE06 relaxation and single point, in our DFT code, 3 runs (153 atoms): 25 to 53 s each on one H100.", "r²SCAN force constants by finite differences, in our DFT code, 3 runs (153 atoms): 203 to 1,957 s each on 8 vCPUs (AMD EPYC, Intel Xeon).", "the molecule N₂ in each method, with its modes, in our DFT code (2 atoms): 166 s on 8 vCPUs (AMD EPYC).", "the molecule O₂ in each method, in our DFT code (2 atoms): 72 s on one H200.", "rough r²SCAN relaxations of a search, in our DFT code (153 atoms): 41 s on 8 vCPUs (AMD EPYC).", "r²SCAN relaxation and single point, in our DFT code (153 atoms): 15 s on one H200.", "single points in HSE06, DD-PBE0, HISS, with the search for lower states, in our DFT code (153 atoms): 46 s on one H200.", "HSE06 relaxation and single point, in our DFT code (153 atoms): 18 s on one H200.", "single points in r²SCAN, HSE06, DD-PBE0, HISS, with the search for lower states, in our DFT code (153 atoms): 107 s on one H200.", "single points in HSE06, with the search for lower states, in our DFT code (153 atoms): 33 s on one H200."]}